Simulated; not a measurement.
{"formula": "In3AlP4", "space_group": "P-43m", "property": "pair of antisites", "of": {"defect": "Al and In on each other's sites", "charge": 0}, "method": {"name": "r²SCAN supercell, relaxed in a fixed cell", "program": "dft", "known_error": "It wasn't checked against measurement; in seven tests a larger cell changed it by up to 0.34 eV, and may change it by more where the two atoms aren't neighbours or leave their sites."}, "notes": ["Two nearby atoms of unlike elements, from among Al and In, were exchanged in a supercell of 64 atoms that repeats every 11.6 Å, and all atoms were relaxed in the fixed cell.", "Only the neutral defect was calculated, though in a crystal with a gap a charged one may cost less.", "The remaining notes are on the crystal's structure and ground state.", "The gap in r²SCAN is typically 20 to 30% too narrow, by our tests."], "values": {"energy_to_exchange_two_nearby_atoms_eV": -0.02}, "structure": {"cell": {"a": 5.793}, "sites": [["In", "3c", 0, 0.5, 0.5], ["Al", "1a", 0, 0, 0], ["P", "4e", 0.2386, 0.2386, 0.2386]], "relaxed_in": "r²SCAN", "starting_structure": "a calculated one from the Alexandria database"}, "ground_state": {"method": "r²SCAN", "program": "dft", "energy_above_hull_meV_per_atom": 9, "magnetic_order": "none"}, "notes_on_the_results": {"notes": ["The pair is Al–In (4.10 Å), whose exchange takes −0.02 eV. Since that is below zero, the crystal is lower with some atoms exchanged than in this order.", "The mean distance to the atoms that were nearest to each site goes from 2.39 to 2.55 Å with In on Al's site (4 P) and from 2.55 to 2.39 Å with Al on In's site (4 P).", "The crystal's gap in r²SCAN is 1.69 eV, and the swap leaves no level deep in it, and no free electrons or holes.", "A learned potential (PET-OMat) gave DFT its first guess, and found no other low minimum by pushing the atoms around this pair, leaving aside any in which it goes back."]}, "run_times": {"this_property": ["The learned potential PET-OMat, relaxations of a supercell with an antisite pair (64 atoms, 1 defect position): 22 s on 16 vCPUs (Intel Xeon).", "r²SCAN relaxation in a fixed cell, 2 runs (64 atoms, 4 k-points, 4 steps): 14 to 17 s each on 16 vCPUs (AMD EPYC).", "r²SCAN single point, 3 runs (64 atoms): from 23 s (4 k-points, spin-polarised) to 42 s (3×3×3 k-mesh) on 16 vCPUs (AMD EPYC), summing to 88 s.", "r²SCAN single point, 2 runs (8 atoms): 5 s (32 k-points) and 6 s (6×6×6 k-mesh) on 4 vCPUs (AMD EPYC).", "Together these used 38 vCPU-minutes.", "Its runs, timed or not, include those on the perfect crystal."]}}